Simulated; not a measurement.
{"material": "VCoSi on CdSe(10-10)", "family": "metallic compounds on III–V and II–VI semiconductors", "design": {"semiconductor": "CdSe", "face": "(10-10)", "contact": "VCoSi"}, "name": "VCoSi on CdSe(10-10)", "semiconductor": "CdSe", "semiconductor_face": "(10-10)", "contact": "VCoSi", "contact_structure": "relaxed from COD 8102916", "contact_space_group": "Pnma", "spin": "none, so any magnetic order is left out", "terminating_element": null, "segregated_element": null, "method": "Periodic cells of alternating semiconductor and contact, each with two interfaces and its own orientation of the contact, which takes the strain. The learned potential PET-MAD chose each cell's endings and arrangement. Our DFT code then relaxed all but the semiconductor's middle in r²SCAN (PAW, 480 eV). A barrier joins r²SCAN's Fermi level to the bulk's HSE06 band edges through the electrostatic potential in that middle, with spin–orbit coupling in the valence edge. It and the interface energy are means of the cell's two interfaces. The interface energy is against the bulk semiconductor and the strained contact, whose strain energy is the learned potential's, at the chemical potentials given, which are in the middle of any range that is left free, and against the pure element for any added atoms. That with no reservoir has each cell at the potentials that favour it least, of those that the two crystals allow. A relaxation has settled once its forces are under 0.12 eV/Å and the next step promises under 0.03 eV, or once they are under 0.35 eV/Å and two steps have gained under 0.03 eV.", "check_against_measurements": {"summary": "This method failed its comparison with measurements on such contacts. Against 47 published barriers of cleanly laid contacts on III–V crystals, nearly all pure metals and two on an antimony-covered face, it was 0.30 eV off (root mean square), and 0.19 eV too low on average. The difference between two contacts on one crystal was 0.22 eV off, which is worse than the 0.17 eV of predicting none, though the difference between two semiconductors under one metal did beat that. These compounds, the ordered alloys and interface energies are unchecked. So these values are this method's, and aren't known to be a real contact's.", "properties": {}}, "notes": ["every interface is clean and at 0 K; the search lets the outer 3 to 4 Å of each crystal mix, which for a reactive metal can take up most or all of the contact, as that may be only 11 Å thick", "the search is short and can miss the lowest arrangement, and the barriers have no image lowering or band bending", "the k-mesh is shifted to leave out the zone's centre, so states at a band's very edge aren't sampled; a negative barrier means that the Fermi level lies in the band, and its size is rough", "VASP supplied the band edges' small steps from the k-mesh to the true extrema, and the spin–orbit shift", "the comparison with measurements above has no II–VI crystal; in a separate one, electron barriers on ZnS, ZnTe and CdTe were nearly 0.4 eV too low"], "caution": "Some of these results are doubtful; see the notes after them.", "electron_barrier_eV": -0.04, "hole_barrier_eV": 1.46, "hse06_band_gap_eV": 1.41, "interface_energy_J_per_m2": 1.42, "interface_energy_with_no_reservoir_J_per_m2": 2.47, "values_are": "means over the cells", "cells_without_a_result": 0, "barrier_standard_error_eV": 0.14, "barrier_standard_error_is": "from the difference between a cell's two interfaces", "chemical_potentials_against_the_elements_eV": {"Cd": -0.76, "Se": -0.76, "V": -0.55, "Co": -0.55, "Si": -0.55}, "cells": [{"contact_face": "(101)", "contact_strains_percent": [0.8, -3.4], "area_angstrom2": 61.6, "formula": "Cd22Co24Se29Si25V28", "electron_barrier_eV": -0.12, "hole_barrier_eV": 1.53, "interface_energy_J_per_m2": 1.26, "rough_electron_barriers_at_the_semiconductors_upper_and_lower_faces_from_the_field_in_its_middle_eV": [-0.24, 0.0], "depth_of_the_deepest_atom_whose_bonding_differs_from_the_bulks_angstrom": 4.3, "k_mesh": [4, 4, 1], "largest_force_eV_per_angstrom": 0.08, "relaxation_settled": true, "thickest_mixed_layer_angstrom": 0.0, "contact_atoms": 77, "contact_atoms_over_3.6_angstrom_from_the_semiconductors": 53, "structure_from_the_learned_potential": {"lattice_angstrom": [[0.0, 7.089, 0.0], [-8.692, 0.0, 0.0], [3.727, 1.903, 38.403]], "species": ["Co", "Co", "Si", "Si", "Co", "Co", "V", "V", "V", "V", "Si", "Si", "Si", "Si", "V", "V", "V", "V", "Se", "Se", "Se", "Se", "Se", "Cd", "Se", "Cd", "Se", "Cd", "Cd", "Se", "Cd", "Se", "Cd", "Se", "Cd", "Se", "Cd", "Se", "Cd", "Se", "Cd", "Se", "Cd", "Se", "Cd", "Se", "Cd", "Se", "Cd", "Se", "Cd", "Se", "Cd", "Se", "Cd", "Se", "Cd", "Se", "Cd", "Se", "Cd", "Cd", "Se", "Se", "Se", "Cd", "Se", "Se", "Se", "Si", "V", "V", "V", "V", "Co", "Co", "Si", "Si", "Co", "Co", "Co", "Co", "Si", "Si", "Co", "Co", "V", "V", "V", "V", "Si", "Si", "Si", "Si", "V", "V", "V", "V", "Co", "Co", "Si", "Si", "Co", "Co", "Co", "Co", "Si", "Si", "Co", "Co", "V", "V", "V", "V", "Si", "Si", "Si", "Si", "V", "V", "V", "V", "Co", "Co", "Si", "Si", "Co", "Co"], "cartesian_positions_angstrom": [[-7.619, 5.716, -15.344], [-7.617, 2.228, -15.341], [-2.655, 3.973, -15.067], [-2.654, 0.43, -15.051], [-3.894, 5.744, -14.622], [-3.897, 2.206, -14.618], [-5.733, 0.438, -14.334], [-5.759, 3.971, -14.319], [-1.208, 5.733, -14.242], [-1.208, 2.213, -14.242], [-8.161, 0.427, -14.21], [-8.165, 3.972, -14.034], [-5.195, 5.765, -12.744], [-5.19, 2.194, -12.725], [-3.151, 3.978, -12.579], [-3.155, 0.437, -12.566], [-7.614, 2.041, -12.586], [-7.614, 5.902, -12.588], [-1.362, 5.73, -11.863], [-1.361, 2.228, -11.864], [-4.07, 5.759, -10.804], [-4.066, 2.241, -10.78], [-7.376, 0.417, -10.756], [-7.001, 3.891, -10.59], [-2.103, 4.293, -8.322], [-6.557, -0.114, -8.194], [-6.49, 4.331, -8.06], [-2.176, 6.745, -7.616], [-8.759, 3.557, -6.877], [-8.678, 0.873, -6.897], [-4.17, 3.547, -6.907], [-4.4, 0.857, -6.951], [-4.346, 7.088, -4.391], [-4.346, 4.424, -4.391], [-8.692, 7.088, -4.391], [-8.692, 4.424, -4.391], [-6.519, 3.544, -3.136], [-6.519, 0.879, -3.136], [-2.173, 3.544, -3.136], [-2.173, 0.879, -3.136], [-2.173, 7.088, -0.627], [-2.173, 4.424, -0.627], [-6.519, 7.088, -0.627], [-6.519, 4.424, -0.627], [-4.346, 3.544, 0.627], [-4.346, 0.879, 0.627], [-8.692, 3.544, 0.627], [-8.692, 0.879, 0.627], [-8.692, 7.088, 3.136], [-8.692, 4.424, 3.136], [-4.346, 7.088, 3.136], [-4.346, 4.424, 3.136], [-2.173, 3.544, 4.391], [-2.173, 0.879, 4.391], [-6.519, 3.544, 4.391], [-6.519, 0.879, 4.391], [-6.432, 7.142, 6.929], [-6.372, 4.423, 6.957], [-2.386, 7.136, 6.873], [-2.135, 4.446, 6.863], [-4.201, 3.3, 8.077], [-8.606, 3.344, 7.703], [-0.109, 0.778, 8.068], [-4.378, 0.744, 8.396], [-2.53, 4.058, 10.458], [-0.463, 0.54, 10.658], [-6.884, 5.876, 10.867], [-6.879, 2.363, 10.873], [-3.888, 0.557, 11.868], [-4.041, 4.102, 12.228], [-2.158, 5.846, 12.448], [-2.154, 2.366, 12.454], [-6.388, 4.116, 12.513], [-6.248, 0.564, 12.515], [-8.131, 5.918, 12.88], [-8.133, 2.3, 12.88], [-0.61, 4.109, 13.19], [-0.723, 0.562, 13.314], [-4.379, 5.923, 13.429], [-4.379, 2.283, 13.43], [-2.725, 4.103, 14.118], [-2.762, 0.557, 14.144], [-6.42, 2.328, 14.326], [-6.42, 5.887, 14.328], [-7.697, 0.562, 14.705], [-7.697, 4.107, 14.716], [-0.873, 2.37, 15.114], [-0.876, 5.841, 15.111], [-5.069, 4.105, 15.353], [-5.084, 0.562, 15.403], [-3.302, 2.334, 15.393], [-3.304, 5.875, 15.395], [-8.773, 0.561, 16.673], [-8.761, 4.105, 16.703], [-6.996, 2.327, 16.726], [-6.996, 5.885, 16.726], [-2.509, 0.562, 16.932], [-2.505, 4.103, 16.931], [-4.382, 2.332, 17.36], [-4.383, 5.879, 17.362], [-5.641, 0.562, 17.801], [-5.636, 4.107, 17.773], [-0.636, 2.328, 17.898], [-0.634, 5.88, 17.896], [-7.679, 0.56, 18.656], [-7.668, 4.103, 18.665], [-2.666, 2.334, 18.772], [-2.662, 5.876, 18.765], [-3.916, 0.56, 19.19], [-3.921, 4.105, 19.189], [-5.802, 2.34, 19.601], [-5.806, 5.87, 19.605], [-1.317, 0.561, 19.85], [-1.316, 4.104, 19.848], [-8.236, 2.331, 19.868], [-8.237, 5.878, 19.867], [-5.016, 0.551, 21.137], [-5.012, 4.114, 21.142], [-3.221, 2.332, 21.205], [-3.215, 5.88, 21.193], [-7.461, 0.561, 21.446], [-7.459, 4.103, 21.447], [-0.587, 2.334, 21.867], [-0.587, 5.878, 21.865], [-1.834, 0.559, 22.274], [-1.834, 4.111, 22.27], [-5.609, 2.331, 22.332], [-5.582, 5.876, 22.39]]}, "structure_relaxed_in_r2scan": {"lattice_angstrom": [[0.0, 7.089, 0.0], [-8.692, 0.0, 0.0], [3.679, 1.904, 38.447]], "species": ["Co", "Co", "Si", "Si", "Co", "Co", "V", "V", "V", "V", "Si", "Si", "Si", "Si", "V", "V", "V", "V", "Se", "Se", "Se", "Se", "Se", "Cd", "Se", "Cd", "Se", "Cd", "Cd", "Se", "Cd", "Se", "Cd", "Se", "Cd", "Se", "Cd", "Se", "Cd", "Se", "Cd", "Se", "Cd", "Se", "Cd", "Se", "Cd", "Se", "Cd", "Se", "Cd", "Se", "Cd", "Se", "Cd", "Se", "Cd", "Se", "Cd", "Se", "Cd", "Cd", "Se", "Se", "Se", "Cd", "Se", "Se", "Se", "Si", "V", "V", "V", "V", "Co", "Co", "Si", "Si", "Co", "Co", "Co", "Co", "Si", "Si", "Co", "Co", "V", "V", "V", "V", "Si", "Si", "Si", "Si", "V", "V", "V", "V", "Co", "Co", "Si", "Si", "Co", "Co", "Co", "Co", "Si", "Si", "Co", "Co", "V", "V", "V", "V", "Si", "Si", "Si", "Si", "V", "V", "V", "V", "Co", "Co", "Si", "Si", "Co", "Co"], "cartesian_positions_angstrom": [[-7.572, 5.719, -15.377], [-7.571, 2.23, -15.376], [-2.597, 3.976, -15.072], [-2.605, 0.433, -15.051], [-3.85, 5.746, -14.63], [-3.85, 2.209, -14.627], [-5.693, 0.44, -14.356], [-5.738, 3.974, -14.355], [-1.138, 5.739, -14.182], [-1.141, 2.212, -14.181], [-8.117, 0.431, -14.265], [-8.135, 3.972, -14.063], [-5.189, 5.749, -12.771], [-5.181, 2.214, -12.756], [-3.149, 3.984, -12.559], [-3.157, 0.435, -12.523], [-7.635, 2.034, -12.631], [-7.641, 5.907, -12.64], [-1.393, 5.716, -11.834], [-1.394, 2.24, -11.833], [-4.12, 5.743, -10.806], [-4.112, 2.249, -10.788], [-7.424, 0.417, -10.762], [-7.072, 3.89, -10.606], [-2.125, 4.3, -8.298], [-6.568, -0.104, -8.244], [-6.52, 4.341, -8.048], [-2.186, 6.762, -7.621], [-8.77, 3.551, -6.883], [-8.683, 0.871, -6.891], [-4.216, 3.549, -6.928], [-4.417, 0.856, -6.944], [-4.346, 7.088, -4.391], [-4.346, 4.424, -4.391], [-8.692, 7.088, -4.391], [-8.692, 4.424, -4.391], [-6.519, 3.544, -3.136], [-6.519, 0.879, -3.136], [-2.173, 3.544, -3.136], [-2.173, 0.879, -3.136], [-2.173, 7.088, -0.627], [-2.173, 4.424, -0.627], [-6.519, 7.088, -0.627], [-6.519, 4.424, -0.627], [-4.346, 3.544, 0.627], [-4.346, 0.879, 0.627], [-8.692, 3.544, 0.627], [-8.692, 0.879, 0.627], [-8.692, 7.088, 3.136], [-8.692, 4.424, 3.136], [-4.346, 7.088, 3.136], [-4.346, 4.424, 3.136], [-2.173, 3.544, 4.391], [-2.173, 0.879, 4.391], [-6.519, 3.544, 4.391], [-6.519, 0.879, 4.391], [-6.411, 7.132, 6.944], [-6.334, 4.419, 6.952], [-2.375, 7.123, 6.877], [-2.104, 4.442, 6.86], [-4.17, 3.31, 8.12], [-8.57, 3.365, 7.743], [-0.085, 0.788, 8.009], [-4.357, 0.741, 8.386], [-2.548, 4.061, 10.431], [-0.576, 0.514, 10.583], [-6.925, 5.88, 10.867], [-6.934, 2.376, 10.872], [-3.939, 0.566, 11.932], [-4.059, 4.106, 12.227], [-2.15, 5.827, 12.388], [-2.147, 2.393, 12.398], [-6.412, 4.119, 12.51], [-6.31, 0.572, 12.502], [-8.114, 5.907, 12.916], [-8.119, 2.315, 12.917], [-0.631, 4.113, 13.182], [-0.697, 0.564, 13.254], [-4.378, 5.924, 13.441], [-4.378, 2.293, 13.445], [-2.747, 4.108, 14.143], [-2.744, 0.562, 14.112], [-6.417, 2.336, 14.345], [-6.415, 5.889, 14.346], [-7.693, 0.567, 14.713], [-7.688, 4.112, 14.722], [-0.879, 2.359, 15.108], [-0.881, 5.861, 15.106], [-5.062, 4.109, 15.358], [-5.079, 0.566, 15.391], [-3.301, 2.33, 15.397], [-3.304, 5.887, 15.398], [-8.782, 0.565, 16.686], [-8.777, 4.109, 16.699], [-7.004, 2.331, 16.746], [-7.004, 5.888, 16.746], [-2.516, 0.565, 16.946], [-2.514, 4.108, 16.951], [-4.38, 2.335, 17.378], [-4.382, 5.884, 17.378], [-5.641, 0.565, 17.806], [-5.637, 4.109, 17.782], [-0.635, 2.336, 17.918], [-0.633, 5.883, 17.915], [-7.683, 0.566, 18.664], [-7.675, 4.108, 18.664], [-2.668, 2.337, 18.789], [-2.666, 5.881, 18.782], [-3.919, 0.564, 19.202], [-3.922, 4.109, 19.2], [-5.804, 2.343, 19.608], [-5.806, 5.875, 19.612], [-1.308, 0.564, 19.859], [-1.307, 4.109, 19.854], [-8.231, 2.338, 19.893], [-8.232, 5.881, 19.889], [-5.025, 0.556, 21.156], [-5.022, 4.117, 21.16], [-3.236, 2.334, 21.223], [-3.226, 5.883, 21.211], [-7.457, 0.564, 21.474], [-7.455, 4.11, 21.473], [-0.594, 2.338, 21.906], [-0.586, 5.882, 21.905], [-1.834, 0.561, 22.284], [-1.834, 4.114, 22.279], [-5.623, 2.335, 22.362], [-5.59, 5.881, 22.405]]}}, {"contact_face": "(100)", "contact_strains_percent": [0.8, -3.7], "area_angstrom2": 92.4, "formula": "Cd39Co44Se44Si40V48", "electron_barrier_eV": 0.03, "hole_barrier_eV": 1.38, "interface_energy_J_per_m2": 1.57, "rough_electron_barriers_at_the_semiconductors_upper_and_lower_faces_from_the_field_in_its_middle_eV": [0.3, -0.23], "depth_of_the_deepest_atom_whose_bonding_differs_from_the_bulks_angstrom": 4.4, "k_mesh": [4, 2, 1], "largest_force_eV_per_angstrom": 0.214, "relaxation_settled": true, "thickest_mixed_layer_angstrom": 0.0, "contact_atoms": 132, "contact_atoms_over_3.6_angstrom_from_the_semiconductors": 94, "structure_from_the_learned_potential": {"lattice_angstrom": [[0.0, 7.089, 0.0], [-13.038, 0.0, 0.0], [-5.644, 0.581, 43.146]], "species": ["V", "V", "V", "V", "V", "V", "V", "V", "Co", "Co", "Co", "Co", "Si", "Si", "Si", "Si", "Si", "Si", "Si", "Si", "Co", "Co", "Co", "Co", "V", "V", "V", "V", "V", "V", "V", "V", "Se", "Se", "Se", "Se", "Se", "Cd", "Cd", "Cd", "Se", "Cd", "Se", "Cd", "Cd", "Se", "Cd", "Cd", "Se", "Se", "Cd", "Cd", "Se", "Cd", "Se", "Cd", "Se", "Cd", "Se", "Cd", "Se", "Cd", "Se", "Cd", "Se", "Cd", "Se", "Cd", "Se", "Cd", "Se", "Cd", "Se", "Cd", "Se", "Cd", "Se", "Cd", "Se", "Cd", "Se", "Cd", "Se", "Cd", "Se", "Cd", "Se", "Cd", "Se", "Cd", "Se", "Cd", "Se", "Cd", "Se", "Cd", "Se", "Cd", "Se", "Cd", "Se", "Cd", "Se", "Se", "Cd", "Cd", "Cd", "Cd", "Se", "Se", "Se", "Se", "Se", "Se", "Se", "Co", "Co", "Co", "Co", "V", "V", "V", "V", "V", "V", "V", "V", "Co", "Co", "Co", "Co", "Si", "Si", "Si", "Si", "Si", "Si", "Si", "Si", "Co", "Co", "Co", "Co", "V", "V", "V", "V", "V", "V", "V", "V", "Co", "Co", "Co", "Co", "Si", "Si", "Si", "Si", "Si", "Si", "Si", "Si", "Co", "Co", "Co", "Co", "V", "V", "V", "V", "V", "V", "V", "V", "Co", "Co", "Co", "Co", "Si", "Si", "Si", "Si", "Si", "Si", "Si", "Si", "Co", "Co", "Co", "Co", "V", "V", "V", "V", "V", "V", "V", "V", "Co", "Co", "Co", "Co", "Si", "Si", "Si", "Si", "Si", "Si", "Si", "Si", "Co", "Co", "Co", "Co"], "cartesian_positions_angstrom": [[-6.838, 2.155, -17.708], [-6.842, 5.739, -17.705], [-0.333, 2.174, -17.642], [-0.334, 5.72, -17.641], [-9.152, 3.953, -17.496], [-9.124, 0.4, -17.469], [-2.596, 3.948, -17.449], [-2.596, 0.4, -17.439], [-5.123, 3.945, -16.749], [-11.632, 3.948, -16.714], [-11.642, 0.404, -16.714], [-5.095, 0.4, -16.714], [-3.976, 2.187, -16.212], [-10.481, 2.171, -16.206], [-3.976, 5.701, -16.205], [-10.485, 5.727, -16.203], [-7.177, 3.952, -15.972], [-0.672, 3.947, -15.88], [-0.68, 0.404, -15.872], [-7.12, 0.401, -15.889], [-8.366, 2.165, -15.653], [-8.371, 5.732, -15.617], [-1.898, 2.177, -15.332], [-1.896, 5.717, -15.32], [-12.388, 2.173, -14.731], [-12.399, 5.729, -14.726], [-3.241, 0.402, -14.735], [-5.928, 2.275, -14.716], [-5.933, 5.624, -14.707], [-3.293, 3.94, -14.673], [-9.754, 3.954, -14.606], [-9.795, 0.406, -14.563], [-8.389, 2.168, -13.387], [-8.379, 5.75, -13.34], [-11.768, 0.411, -13.05], [-11.717, 3.964, -13.034], [-5.142, 3.945, -12.992], [-1.603, 2.279, -12.772], [-1.69, 5.582, -12.737], [-4.991, 0.435, -12.463], [-2.496, 0.392, -11.002], [-9.685, 4.08, -11.056], [-6.864, 0.588, -10.657], [-1.895, 3.818, -10.49], [-7.228, 3.132, -10.372], [-10.886, 4.334, -8.354], [-2.2, -0.024, -8.332], [-6.44, 7.001, -8.213], [-6.521, 4.342, -8.1], [-2.181, 4.393, -7.998], [-10.831, 6.785, -7.555], [-8.77, 3.574, -6.898], [-8.635, 0.882, -6.901], [-4.412, 3.438, -6.835], [-4.302, 0.805, -6.928], [-12.933, 3.53, -6.877], [-13.086, 0.856, -6.965], [-4.346, 7.088, -4.391], [-4.346, 4.424, -4.391], [-13.038, 7.088, -4.391], [-13.038, 4.424, -4.391], [-8.692, 7.088, -4.391], [-8.692, 4.424, -4.391], [-6.519, 3.544, -3.136], [-6.519, 0.879, -3.136], [-2.173, 3.544, -3.136], [-2.173, 0.879, -3.136], [-10.865, 3.544, -3.136], [-10.865, 0.879, -3.136], [-2.173, 7.088, -0.627], [-2.173, 4.424, -0.627], [-10.865, 7.088, -0.627], [-10.865, 4.424, -0.627], [-6.519, 7.088, -0.627], [-6.519, 4.424, -0.627], [-4.346, 3.544, 0.627], [-4.346, 0.879, 0.627], [-13.038, 3.544, 0.627], [-13.038, 0.879, 0.627], [-8.692, 3.544, 0.627], [-8.692, 0.879, 0.627], [-13.038, 7.088, 3.136], [-13.038, 4.424, 3.136], [-8.692, 7.088, 3.136], [-8.692, 4.424, 3.136], [-4.346, 7.088, 3.136], [-4.346, 4.424, 3.136], [-2.173, 3.544, 4.391], [-2.173, 0.879, 4.391], [-10.865, 3.544, 4.391], [-10.865, 0.879, 4.391], [-6.519, 3.544, 4.391], [-6.519, 0.879, 4.391], [-10.814, 7.114, 6.864], [-10.879, 4.418, 6.846], [-6.455, 7.135, 6.935], [-6.523, 4.406, 6.927], [-2.306, 7.079, 6.904], [-2.034, 4.386, 6.976], [-4.284, 3.224, 7.592], [-13.045, 0.913, 8.105], [-8.737, 3.454, 8.158], [-8.69, 0.81, 8.249], [-4.352, 0.777, 8.344], [-12.859, 3.553, 8.501], [-12.856, 6.057, 9.796], [-9.131, 5.684, 9.815], [-11.234, 4.401, 11.347], [-11.161, 0.965, 11.986], [-7.788, 2.763, 11.989], [-4.649, 4.524, 12.001], [-1.209, 2.772, 12.018], [-4.648, 0.995, 12.03], [-7.733, 6.34, 12.07], [-1.257, 6.333, 12.086], [-9.967, 6.253, 12.861], [-9.972, 2.76, 12.885], [-3.4, 2.758, 12.935], [-3.435, 6.3, 12.932], [-5.842, 2.759, 13.526], [-5.808, 6.292, 13.559], [-12.324, 2.708, 13.599], [-12.306, 6.335, 13.608], [-8.327, 4.506, 13.737], [-1.759, 4.513, 13.758], [-8.314, 1.011, 13.757], [-1.762, 1.02, 13.781], [-10.818, 4.518, 14.369], [-4.23, 4.524, 14.451], [-4.231, 0.988, 14.454], [-10.745, 0.972, 14.464], [-9.578, 6.271, 15.045], [-9.592, 2.774, 15.065], [-3.04, 6.301, 15.075], [-3.048, 2.759, 15.091], [-12.847, 4.525, 15.216], [-6.328, 4.523, 15.206], [-6.323, 0.987, 15.209], [-12.835, 0.982, 15.259], [-7.492, 6.3, 15.762], [-7.499, 2.754, 15.762], [-0.967, 6.298, 15.792], [-0.969, 2.756, 15.792], [-5.024, 2.756, 16.512], [-11.539, 2.764, 16.52], [-5.02, 6.301, 16.508], [-11.53, 6.286, 16.513], [-2.7, 0.98, 16.756], [-9.22, 0.974, 16.73], [-2.698, 4.533, 16.754], [-9.225, 4.531, 16.739], [-6.718, 0.982, 17.434], [-0.197, 0.982, 17.464], [-6.718, 4.526, 17.433], [-0.194, 4.527, 17.449], [-1.392, 2.758, 18.003], [-7.912, 2.755, 17.981], [-1.391, 6.298, 18.005], [-7.909, 6.299, 17.984], [-4.659, 0.984, 18.233], [-11.167, 0.982, 18.23], [-4.659, 4.529, 18.232], [-11.17, 4.528, 18.237], [-3.466, 2.755, 18.772], [-9.977, 2.753, 18.768], [-3.465, 6.3, 18.772], [-9.976, 6.298, 18.769], [-5.964, 2.755, 19.491], [-12.474, 2.754, 19.494], [-5.963, 6.3, 19.492], [-12.473, 6.3, 19.495], [-1.749, 0.984, 19.72], [-8.263, 0.983, 19.71], [-1.747, 4.527, 19.72], [-8.262, 4.526, 19.71], [-4.25, 0.981, 20.445], [-10.761, 0.98, 20.442], [-4.249, 4.526, 20.444], [-10.76, 4.525, 20.445], [-3.053, 2.754, 20.98], [-9.565, 2.753, 20.978], [-3.053, 6.299, 20.98], [-9.564, 6.298, 20.978], [-6.312, 0.983, 21.216], [-12.828, 0.983, 21.213], [-6.312, 4.528, 21.216], [-12.826, 4.527, 21.215], [-0.984, 2.756, 21.745], [-7.502, 2.755, 21.755], [-0.984, 6.299, 21.744], [-7.501, 6.299, 21.754], [-5.008, 2.757, 22.483], [-11.522, 2.752, 22.474], [-5.008, 6.3, 22.483], [-11.522, 6.304, 22.474], [-2.709, 0.984, 22.7], [-9.208, 0.982, 22.697], [-2.709, 4.527, 22.7], [-9.208, 4.527, 22.7], [-6.719, 0.982, 23.432], [-0.194, 0.983, 23.425], [-6.716, 4.527, 23.432], [-0.201, 4.526, 23.424], [-1.401, 2.752, 23.948], [-7.902, 2.755, 23.972], [-1.4, 6.305, 23.944], [-7.903, 6.3, 23.97], [-4.664, 0.984, 24.217], [-11.155, 0.982, 24.198], [-4.662, 4.53, 24.22], [-11.169, 4.529, 24.188], [-3.47, 2.755, 24.731], [-9.967, 2.757, 24.73], [-3.469, 6.302, 24.732], [-9.966, 6.297, 24.734]]}, "structure_relaxed_in_r2scan": {"lattice_angstrom": [[0.0, 7.089, 0.0], [-13.038, 0.0, 0.0], [-5.655, 0.573, 43.197]], "species": ["V", "V", "V", "V", "V", "V", "V", "V", "Co", "Co", "Co", "Co", "Si", "Si", "Si", "Si", "Si", "Si", "Si", "Si", "Co", "Co", "Co", "Co", "V", "V", "V", "V", "V", "V", "V", "V", "Se", "Se", "Se", "Se", "Se", "Cd", "Cd", "Cd", "Se", "Cd", "Se", "Cd", "Cd", "Se", "Cd", "Cd", "Se", "Se", "Cd", "Cd", "Se", "Cd", "Se", "Cd", "Se", "Cd", "Se", "Cd", "Se", "Cd", "Se", "Cd", "Se", "Cd", "Se", "Cd", "Se", "Cd", "Se", "Cd", "Se", "Cd", "Se", "Cd", "Se", "Cd", "Se", "Cd", "Se", "Cd", "Se", "Cd", "Se", "Cd", "Se", "Cd", "Se", "Cd", "Se", "Cd", "Se", "Cd", "Se", "Cd", "Se", "Cd", "Se", "Cd", "Se", "Cd", "Se", "Se", "Cd", "Cd", "Cd", "Cd", "Se", "Se", "Se", "Se", "Se", "Se", "Se", "Co", "Co", "Co", "Co", "V", "V", "V", "V", "V", "V", "V", "V", "Co", "Co", "Co", "Co", "Si", "Si", "Si", "Si", "Si", "Si", "Si", "Si", "Co", "Co", "Co", "Co", "V", "V", "V", "V", "V", "V", "V", "V", "Co", "Co", "Co", "Co", "Si", "Si", "Si", "Si", "Si", "Si", "Si", "Si", "Co", "Co", "Co", "Co", "V", "V", "V", "V", "V", "V", "V", "V", "Co", "Co", "Co", "Co", "Si", "Si", "Si", "Si", "Si", "Si", "Si", "Si", "Co", "Co", "Co", "Co", "V", "V", "V", "V", "V", "V", "V", "V", "Co", "Co", "Co", "Co", "Si", "Si", "Si", "Si", "Si", "Si", "Si", "Si", "Co", "Co", "Co", "Co"], "cartesian_positions_angstrom": [[-6.812, 2.158, -17.703], [-6.816, 5.744, -17.7], [-0.3, 2.186, -17.644], [-0.3, 5.714, -17.642], [-9.134, 3.955, -17.486], [-9.084, 0.403, -17.447], [-2.577, 3.95, -17.447], [-2.591, 0.404, -17.447], [-5.097, 3.95, -16.784], [-11.619, 3.952, -16.744], [-11.623, 0.407, -16.746], [-5.078, 0.405, -16.754], [-3.962, 2.186, -16.24], [-10.461, 2.173, -16.231], [-3.963, 5.713, -16.235], [-10.461, 5.731, -16.228], [-7.166, 3.952, -15.957], [-0.656, 3.949, -15.832], [-0.664, 0.406, -15.852], [-7.086, 0.406, -15.83], [-8.345, 2.167, -15.638], [-8.346, 5.733, -15.617], [-1.887, 2.174, -15.388], [-1.886, 5.725, -15.383], [-12.361, 2.158, -14.737], [-12.367, 5.744, -14.738], [-3.236, 0.406, -14.747], [-5.873, 2.31, -14.734], [-5.878, 5.596, -14.727], [-3.316, 3.948, -14.709], [-9.827, 3.954, -14.608], [-9.855, 0.409, -14.567], [-8.498, 2.178, -13.376], [-8.482, 5.747, -13.342], [-11.809, 0.405, -13.038], [-11.806, 3.961, -13.04], [-5.081, 3.954, -12.987], [-1.614, 2.286, -12.793], [-1.645, 5.599, -12.776], [-4.99, 0.432, -12.471], [-2.459, 0.393, -11.002], [-9.741, 4.09, -11.117], [-6.844, 0.569, -10.638], [-2.0, 3.873, -10.544], [-7.361, 3.088, -10.329], [-10.89, 4.366, -8.32], [-2.184, -0.037, -8.332], [-6.413, 6.985, -8.201], [-6.504, 4.326, -8.106], [-2.188, 4.387, -8.017], [-10.83, 6.822, -7.56], [-8.762, 3.585, -6.912], [-8.62, 0.889, -6.896], [-4.402, 3.436, -6.841], [-4.28, 0.802, -6.92], [-12.947, 3.553, -6.891], [-13.09, 0.874, -6.954], [-4.346, 7.088, -4.391], [-4.346, 4.424, -4.391], [-13.038, 7.088, -4.391], [-13.038, 4.424, -4.391], [-8.692, 7.088, -4.391], [-8.692, 4.424, -4.391], [-6.519, 3.544, -3.136], [-6.519, 0.879, -3.136], [-2.173, 3.544, -3.136], [-2.173, 0.879, -3.136], [-10.865, 3.544, -3.136], [-10.865, 0.879, -3.136], [-2.173, 7.088, -0.627], [-2.173, 4.424, -0.627], [-10.865, 7.088, -0.627], [-10.865, 4.424, -0.627], [-6.519, 7.088, -0.627], [-6.519, 4.424, -0.627], [-4.346, 3.544, 0.627], [-4.346, 0.879, 0.627], [-13.038, 3.544, 0.627], [-13.038, 0.879, 0.627], [-8.692, 3.544, 0.627], [-8.692, 0.879, 0.627], [-13.038, 7.088, 3.136], [-13.038, 4.424, 3.136], [-8.692, 7.088, 3.136], [-8.692, 4.424, 3.136], [-4.346, 7.088, 3.136], [-4.346, 4.424, 3.136], [-2.173, 3.544, 4.391], [-2.173, 0.879, 4.391], [-10.865, 3.544, 4.391], [-10.865, 0.879, 4.391], [-6.519, 3.544, 4.391], [-6.519, 0.879, 4.391], [-10.838, 7.11, 6.866], [-10.876, 4.427, 6.822], [-6.453, 7.122, 6.942], [-6.572, 4.417, 6.923], [-2.31, 7.112, 6.917], [-2.081, 4.422, 6.952], [-4.331, 3.257, 7.585], [-13.062, 0.94, 8.082], [-8.782, 3.516, 8.335], [-8.698, 0.861, 8.214], [-4.362, 0.808, 8.336], [-12.897, 3.593, 8.42], [-12.772, 6.061, 9.775], [-9.168, 5.827, 9.785], [-11.138, 4.376, 11.319], [-11.201, 0.956, 11.826], [-7.814, 2.749, 12.014], [-4.662, 4.523, 11.976], [-1.228, 2.758, 12.045], [-4.662, 0.984, 12.021], [-7.761, 6.318, 12.102], [-1.256, 6.32, 12.094], [-10.018, 6.325, 12.877], [-10.018, 2.675, 12.904], [-3.456, 2.76, 12.941], [-3.456, 6.29, 12.943], [-5.829, 2.754, 13.522], [-5.793, 6.292, 13.549], [-12.288, 2.64, 13.562], [-12.267, 6.4, 13.581], [-8.344, 4.486, 13.715], [-1.784, 4.506, 13.741], [-8.324, 1.015, 13.787], [-1.792, 1.013, 13.774], [-10.811, 4.515, 14.314], [-4.218, 4.524, 14.485], [-4.213, 0.983, 14.482], [-10.727, 0.97, 14.531], [-9.58, 6.251, 15.052], [-9.599, 2.786, 15.085], [-3.031, 6.294, 15.092], [-3.043, 2.759, 15.104], [-12.834, 4.518, 15.176], [-6.335, 4.518, 15.205], [-6.314, 0.982, 15.219], [-12.849, 0.98, 15.27], [-7.49, 6.295, 15.771], [-7.497, 2.749, 15.772], [-0.955, 6.286, 15.796], [-0.961, 2.758, 15.797], [-5.022, 2.758, 16.517], [-11.546, 2.763, 16.534], [-5.016, 6.289, 16.514], [-11.532, 6.278, 16.523], [-2.675, 0.977, 16.767], [-9.199, 0.966, 16.74], [-2.684, 4.529, 16.771], [-9.208, 4.531, 16.747], [-6.708, 0.978, 17.44], [-0.184, 0.978, 17.47], [-6.711, 4.522, 17.438], [-0.177, 4.523, 17.436], [-1.375, 2.757, 18.016], [-7.895, 2.75, 18.0], [-1.374, 6.29, 18.017], [-7.89, 6.294, 18.003], [-4.642, 0.979, 18.238], [-11.149, 0.976, 18.24], [-4.646, 4.524, 18.244], [-11.155, 4.524, 18.248], [-3.453, 2.752, 18.793], [-9.964, 2.751, 18.792], [-3.452, 6.296, 18.793], [-9.962, 6.294, 18.793], [-5.944, 2.75, 19.508], [-12.456, 2.748, 19.511], [-5.942, 6.297, 19.51], [-12.456, 6.298, 19.511], [-1.75, 0.98, 19.738], [-8.268, 0.979, 19.732], [-1.75, 4.523, 19.737], [-8.267, 4.521, 19.733], [-4.244, 0.98, 20.454], [-10.755, 0.979, 20.455], [-4.243, 4.524, 20.456], [-10.756, 4.523, 20.457], [-3.054, 2.751, 21.006], [-9.567, 2.751, 21.008], [-3.054, 6.296, 21.007], [-9.567, 6.295, 21.008], [-6.314, 0.98, 21.235], [-12.829, 0.98, 21.233], [-6.312, 4.524, 21.236], [-12.831, 4.524, 21.23], [-0.982, 2.752, 21.777], [-7.498, 2.752, 21.787], [-0.982, 6.296, 21.776], [-7.498, 6.295, 21.787], [-5.01, 2.75, 22.504], [-11.528, 2.753, 22.498], [-5.011, 6.298, 22.505], [-11.528, 6.295, 22.497], [-2.696, 0.98, 22.735], [-9.196, 0.979, 22.732], [-2.69, 4.524, 22.732], [-9.196, 4.523, 22.735], [-6.711, 0.979, 23.456], [-0.191, 0.98, 23.446], [-6.708, 4.523, 23.454], [-0.197, 4.524, 23.444], [-1.386, 2.747, 23.994], [-7.887, 2.752, 24.012], [-1.385, 6.301, 23.992], [-7.887, 6.295, 24.012], [-4.657, 0.98, 24.244], [-11.158, 0.979, 24.22], [-4.65, 4.525, 24.241], [-11.168, 4.525, 24.217], [-3.463, 2.751, 24.763], [-9.963, 2.75, 24.755], [-3.463, 6.298, 24.764], [-9.962, 6.298, 24.757]]}}], "notes_on_the_results": {"notes": ["in cells 1 and 2 the two interfaces together are rich in the semiconductor's anions, as the search could choose among a face's endings and add atoms; a real contact with fewer to draw on could have another barrier", "at electron barriers under 0.16 eV the Fermi level is inside r²SCAN's own conduction band, whose electrons may hold the barrier up", "the search could add or remove atoms at the chemical potentials given, as if from a reservoir, and the interface energy includes what that gained; had the two crystals been their only source, with pure elements left over, the same cells would give 2.47 J/m², or less if those elements reacted in turn", "the calculated gap is 0.2 to 0.4 eV narrower than the measured one"]}, "run_times": ["structure search with the learned potential PET-MAD, 2 runs (128 to 215 atoms): 696 to 1,248 s each on 16 vCPUs (AMD EPYC, Intel Xeon).", "r²SCAN relaxation in our DFT code (128 atoms): 257 s on 16 vCPUs (AMD EPYC).", "r²SCAN single point in our DFT code (128 atoms): 689 s on 16 vCPUs (AMD EPYC).", "r²SCAN relaxation in our DFT code (215 atoms): 335 s on 60 vCPUs (AMD EPYC).", "r²SCAN single point in our DFT code (215 atoms): 249 s on 60 vCPUs (AMD EPYC)."]}